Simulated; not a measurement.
{"formula": "InGaSb2", "space_group": "P-4m2", "property": "effective masses", "method": {"name": "r²SCAN+rVV10 without spin–orbit coupling or phonons, as the bare bands' conductivity masses, averaged over each edge's carriers at 300 K", "program": "The DFT code and BoltzTraP2 26.3.1", "known_error": "Our tests don't cover masses that fail their checks, or that are from a gap under 0.1 eV."}, "notes": ["Carrier masses, by BoltzTraP2 on the DFT code's bands in r²SCAN+rVV10 without spin–orbit coupling, whose gap is 0.09 eV. They are averaged over the carriers in all of a band edge's valleys at 300 K, with one relaxation time. The figures in these notes are only a guide, and aren't given as values."], "caution": "Some of these results are doubtful; see the notes after them.", "structure": {"cell": {"a": 4.455, "c": 6.346}, "sites": [["In", "1a", 0, 0, 0], ["Ga", "1c", 0.5, 0.5, 0.5], ["Sb", "2g", 0, 0.5, 0.2674]], "relaxed_in": "r²SCAN+rVV10", "starting_structure": "a calculated one from the Materials Project"}, "values": {"electron_mass_mₑ": null, "hole_mass_mₑ": null}, "ground_state": {"method": "r²SCAN+rVV10", "program": "dft", "energy_above_hull_meV_per_atom": 17, "magnetic_order": "none"}, "notes_on_the_results": {"notes": ["Electrons, whose edge lies at Γ: 0.018 mₑ in the ab plane and 0.023 along c, with a harmonic mean of 0.019. Their density-of-states mass, with all bands and valleys, is 0.015 mₑ. At the edge's own wavevector, the next band lies 1.32 eV higher. Among the states within 0.1 eV of the edge, that vertical distance falls to about 1.21 eV.", "Holes, whose edge lies at Γ: 0.25 mₑ in the ab plane and 0.30 along c, with a harmonic mean of 0.26. Their density-of-states mass, with all bands and valleys, is 0.62 mₑ. Two bands meet at the edge.", "With a gap under 0.1 eV the masses are unsure, since a slight error in the levels could close it, or change a light mass greatly.", "The remaining notes are on the crystal's structure and ground state.", "Another structure of this formula, one from Alexandria in space group I-42d, lies 11 meV per atom below the crystal.", "In r²SCAN+rVV10, a gap as narrow as this crystal's is often half the real one, or less."]}, "run_times": {"this_property": ["r²SCAN+rVV10 single point with band energies, 5 runs (4 atoms, 384 k-points): from 9 s (bands at 1 k-point) to 15 s (bands at 254 k-points) on 4 vCPUs (Intel Xeon), summing to 61 s.", "r²SCAN+rVV10 single point with band energies, 2 runs (4 atoms, 384 k-points, bands at 320 k-points): 7 to 8 s each on 16 vCPUs (AMD EPYC).", "BoltzTraP2, band interpolation and Boltzmann transport (4 atoms, 4 bands, 655 irreducible k-points): 24 s on 4 vCPUs (AMD EPYC).", "Together these used 9.7 vCPU-minutes."]}}